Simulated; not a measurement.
{"formula": "MnCmGe2O7", "space_group": "Cmme", "property": "magnetic ground state among collinear orders", "method": {"name": "r²SCAN+U (U = 1.7 eV on Mn)", "program": "dft", "known_error": "On oxides and halides with a U in our tests, it told rightly whether a magnet has a net moment or is an antiferromagnet in 158 of 184, missed measured ordered moments by 0.3 μB on average, and gave an order to 10 of 11 that really have none."}, "notes": ["The moments are spins alone, and a site's is that within a sphere whose radius is about 0.4 of its atom's shortest bond.", "The values with spin–orbit coupling rest on a further run, with no atom moved and the spins started along c. All the others leave it out.", "Nearly all the compounds of Cm from which the hull is built are copies of like elements' compounds, so a missing competing phase is likelier than usual.", "In our tests on oxides, the gap in r²SCAN with a U missed measured ones by 0.5 eV on average, and was about as often too wide as too narrow.", "With spin–orbit coupling a gap in r²SCAN+U is usually too narrow, so it needn't be nearer the real one than the gap without."], "caution": "Some of these results are doubtful; see the notes after them.", "structure": {"cell": {"a": 7.931, "b": 13.758, "c": 4.747}, "sites": [["Mn", "4e", 0.25, 0.25, 0], ["Cm", "4a", 0.25, 0, 0], ["Ge", "8m", 0, 0.1397, 0.4808], ["O", "4g", 0, 0.25, 0.6885], ["O", "8m", 0, 0.0496, 0.7354], ["O", "16o", 0.1713, 0.1478, 0.2427]], "relaxed_in": "r²SCAN+U (U = 1.7 eV on Mn)", "starting_structure": "a guess, made by putting other elements into another crystal's structure, with its cell estimated from like compounds, by learned potentials and a fit to DFT's volumes"}, "values": {"magnetic_order": "antiferromagnetic", "kind_of_order_is_decided_in_this_method": true, "net_moment_μB_per_formula_unit": 0.0, "site_moments_μB": {"Mn": [3.34, -3.34], "Cm": [6.48, -6.48]}, "with_spin_orbit": {"sizes_of_spin_moments_μB": {"Mn": 3.34, "Cm": 6.3}}, "without_it_on_the_same_k_points": {"sizes_of_spin_moments_μB": {"Mn": 3.34, "Cm": 6.48}}, "list_of_orders": [{"order": "the ground state's order (spins opposed in all of the Cm–Mn pairs at 3.45 Å, all of the Mn–Mn pairs at 3.97 Å, all of the Cm–Cm pairs at 3.97 Å and none of the Mn–Mn pairs at 4.74 Å)", "energy_meV_per_magnetic_atom": -7.3}, {"order": "spins opposed in all of the Cm–Mn pairs at 3.45 Å, all of the Mn–Mn pairs at 3.97 Å, all of the Cm–Cm pairs at 3.97 Å and all of the Mn–Mn pairs at 4.74 Å", "energy_meV_per_magnetic_atom": -5.7}, {"order": "spins opposed in all of the Cm–Mn pairs at 3.45 Å, none of the Mn–Mn pairs at 3.97 Å, none of the Cm–Cm pairs at 3.97 Å and all of the Mn–Mn pairs at 4.74 Å", "energy_meV_per_magnetic_atom": -5.5}, {"order": "Cm opposed to Mn (spins opposed in all of the Cm–Mn pairs at 3.45 Å, none of the Mn–Mn pairs at 3.97 Å, none of the Cm–Cm pairs at 3.97 Å and none of the Mn–Mn pairs at 4.74 Å)", "energy_meV_per_magnetic_atom": -2.7}, {"order": "parallel spins", "energy_meV_per_magnetic_atom": 0}]}, "ground_state": {"method": "r²SCAN+U", "program": "dft", "energy_above_hull_meV_per_atom": 3}, "notes_on_the_results": {"notes": ["By their coarse meshes of k-points, the list's energies can be several meV off.", "Spins are opposed in all of the Cm–Mn pairs at 3.44 Å and in all of the Cm–Cm pairs at 3.97 Å. The spins form alternating (120) layers, 2.6 Å apart.", "This is the lowest state found from 14 collinear starts. The list's distances and energies, per Mn or Cm atom, are from rougher runs with fewer k-points, on the structure relaxed from parallel spins. With the two compared states relaxed and with the full k-points, this state lies 7.4 meV per Mn or Cm atom below parallel spins. The list leaves out further states, from −5.3 up.", "The electrons with a U may settle in several states, and this is the lowest that a search found in this cell.", "The ground state's band edges weren't searched for again with spin–orbit coupling, so its gap with that may be too wide."]}}